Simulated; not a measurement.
{"property": "capture of carriers at a defect's level", "host": "crystalline InGaZnO₄, with Ga and Zn ordered in rows", "formula": "InGaZnO4", "space_group": "P2/m", "defect": "Al on a site of Zn next to N on a site of O", "symbol": "Al_Zn–N_O", "level": "(+3/+2)", "lies_on": "site 3 of O's 4 kinds (2 Ga and 2 Zn at a mean 2.03 Å in the crystal)", "method": "Every value is calculated by DFT, and not measured, in our plane-wave PAW DFT code. Each is under its method's name: the screened hybrid HSE06; DD-r²SCAN, which is r²SCAN with a share of 1/ε∞ = 0.247 of unscreened exact exchange; the middle-range hybrid HISS; or plain r²SCAN, whose gap is too narrow. The cell has 168 sites, on r²SCAN's lattice, with one mean-value k-point and smooth cutoffs centred on 510 eV (HSE06 and HISS) and 540 eV (DD-r²SCAN and r²SCAN). Each charge's start came from a search of many sites, shapes and spins in r²SCAN and HSE06, on an earlier build. HSE06 relaxed those starts. To find two states that a downhill path joins, one charge's structure is then given the other charge and relaxed. Each method relaxed both states at those spins, and followed each along the line through the minima, with closed shells kept unpolarised. Lower electronic states were searched for at both minima's structures, and not at the other points. The points take a looser SCF tolerance than the default, which moved a test's energy by under 0.2 meV. Where the carrier leaves its orbital on the defect, the difference of the two curves is extended as a straight line. Levels have Kumagai and Oba's correction (Phys. Rev. B 89, 195205), and count from that method's own band edges. The ions beyond the cell are added, as a second vibration that a point charge displaces, to the relaxation energies, Huang–Rhys factors, light, barriers and cross-sections. Cross-sections follow Alkauskas, Yan and Van de Walle (Phys. Rev. B 90, 075202), on each method's anharmonic curves. All take HSE06's electron–phonon coupling with the bands within 26 meV of the edge, uncorrected for the cell's charge, and a point charge's Sommerfeld factor at HSE06's harmonic mean mass. That analysis is by our own code. There is no spin–orbit coupling, dispersion term, vibrational entropy or narrowing of the gap by vibrations.", "lab_check": {"result": "This kind missed most of the marks that were set before it was compared with measurements. Only its levels passed. The figures are HSE06's, mostly for Si, Ge and GaN, and no gate oxide or silicon nitride was checked.", "levels": "Passed in HSE06 and DD-r²SCAN, and missed in the other two. 55 of 57 were found, and missed by 0.13 eV on average (10% of the gap), and by up to 0.67. DD-r²SCAN's missed by 0.13, HISS's by 0.18 and r²SCAN's by 0.28. Differences within a host missed by 0.14 eV, which is 90% of their mean size, though those over 0.2 eV had the right sign in 93% of pairs. The only three in oxides (Ga₂O₃ and ZnO) were all about 0.4 eV too shallow (34 to 71% of their depth). HSE06's gaps of GaN and AlN are 8% too narrow, and the other hybrids' 5 to 16% too wide. Oxides' gaps may be further off.", "relaxation_energies": "Missed. 20 were too large by 0.17 eV on average (53% of the measured mean), as an offset and not a factor, and the other hybrids' were larger still. In GaN about 0.07 eV of that comes from how the measured ones are defined. Changes within a host were good to 28%, and those over 0.1 eV had the right sign in 96% of pairs. Ten phonon energies were 37% too low, largely as they leave out the ions beyond the cell.", "light": "Missed. All 16 energies were too low, by 0.45 eV on average (17%; DD-r²SCAN's missed by 12% and HISS's by 11%) and by up to 1.3 in ZnO, though changes over 0.2 eV within a host all had the right sign. Ten widths in GaN were within 11% on average, but their order was unreliable.", "cross_sections": "Missed badly. 30 of 44 got a value. The 16 that release under three times their relaxation energy were off by a median factor of 10, and by up to 10⁵. The other 14 were off by a median factor of about 6,000, and by up to 10¹⁰ or more, nearly all too low, as were all 7 at attractive centres.", "barriers": "Missed. The cross-sections' own had a value for only 11, which missed by 0.02 eV on average, or as much as their size. Of the 16 classical barriers on the curves, 8 were under 0.1 eV, and the rest were 0.12 to 2.3 eV. So a high barrier or a small cross-section here doesn't show that the real capture is slow."}, "known_error": "A random sample, of 69 levels of 25 defects, was repeated in HSE06 in a cell about twice as large, at one k-point. In gaps over 2 eV the levels moved by 0.3% of the gap on average, the relaxation energies by 1.5% of their mean and the barriers by 5% of theirs. In narrower gaps those were 1.3%, 7% and 27%, the last mostly in a few cases. Cross-sections typically moved under twofold, but at worst by over 10⁵ (in Ge). By the later, fuller set of those repeats, about one in nine distances between the minima, and one in seven Huang–Rhys factors, moved by 10% or more. Searching 26 crossings in all coordinates changed their barriers by about 20% of their mean, and lowered 5 by over 0.1 eV. In a small cell, VASP's HSE06 repeated 172 sums of the two relaxation energies to 0.3% of their mean in the wider gaps, and to 0.5% in the narrower. In one more it ended in another electronic state, and was 55% higher. A barrier that rests on an extended curve is rough. Searching 61 defects again, with three times the random moves, found a lower state at 7 of their 183 stable charges (4%).", "definitions": "Q is the mass-weighted distance along the straight line from the higher charge's minimum (x = 0) to the lower's (x = 1). A charge's relaxation energy is its energy at the other's structure above its own minimum. Its phonon energy is from the cell's curvature along Q about that minimum, and its Huang–Rhys factor counts the phonons in its relaxation. A barrier on the curves is the least classical energy at which the two states meet, with the carrier at its band's edge. Tunnelling or a crossing off the line can make a real activation energy far lower, and a repulsive centre's field adds to it. Marcus's is (released − λ)²/4λ, for the mean relaxation energy λ, where the two are within twofold. A capture is inverted if it releases more than the final charge's relaxation energy. Light's energies are vertical ones, between the level and that band's edge. They're given where they lie in the gap and both charges keep the carrier on the defect, and don't show that it glows. A width is at half height, for a Gaussian. It takes one vibration along the line for all those in the cell, and so is narrower than they would give wherever soft and stiff ones both take part. A cross-section is for direct capture by many phonons alone, into one final structure, and is the coefficient over √(3kT/m), with the density-of-states mass. It leaves out capture through excited or hydrogen-like states, other vibrations, Auger capture and light, so a real one can be far larger. The carrier is taken to be in its band, though many oxides trap holes by themselves. A host's atom between the sites, with an empty site beside it, has sometimes just swung aside by about 1 Å, with its bonds whole. A small v is a vacancy.", "notes_with_values_in_HSE06_unless_they_name_another_method": ["Some of these results are doubtful; see the notes after them."], "band_gap_eV": {"HSE06": 3.02, "DD-r²SCAN": 4.08, "HISS": 4.04, "r²SCAN": 1.79}, "level_above_valence_band_eV": {"HSE06": 0.26, "DD-r²SCAN": 0.85, "HISS": 0.85, "r²SCAN": -0.66}, "distance_between_the_minima_u½Å": {"HSE06": 2.68, "DD-r²SCAN": 3.05, "HISS": 3.75, "r²SCAN": 2.54}, "longest_move_of_an_atom_Å": {"HSE06": 0.14, "DD-r²SCAN": 0.21, "HISS": 0.28, "r²SCAN": 0.12}, "part_of_each_relaxation_energy_from_ions_beyond_the_cell_eV": 0.26, "states": [{"charge": 3, "net_spin_μB": 1, "structure_in_HSE06": "One O lies between the sites, with 1 N at 1.35 Å, 1 Al at 1.97 Å, 1 In at 2.28 Å, 4 O at 2.74 to 2.79 Å and 1 Ga at 2.94 Å. One Al lies 0.49 Å from a 5-fold site of Zn, with 4 O at 1.74 to 1.97 Å and 1 N at 1.89 Å. One N lies 0.49 Å from a 4-fold site of O, with 1 O at 1.35 Å, 1 Al at 1.89 Å and 2 Ga at 2.16 to 2.21 Å. A 4-fold site of O is empty, 1.16 Å from the O, 2.43 Å from the Al and 2.49 Å from the N.", "relaxation_is_a_rough_one_from_an_extended_curve_in": "HSE06 and r²SCAN", "relaxation_energy_eV": {"HSE06": 1.29, "DD-r²SCAN": 1.39, "HISS": 1.54, "r²SCAN": 1.1}, "phonon_energy_meV": {"HSE06": 37, "DD-r²SCAN": 34, "HISS": 28, "r²SCAN": 33}, "Huang_Rhys_factor": {"HSE06": 31.0, "DD-r²SCAN": 37.0, "HISS": 49.0, "r²SCAN": 29.0}}, {"charge": 2, "net_spin_μB": 0, "structure_in_HSE06": "One O lies between the sites, with 1 N at 1.53 Å, 1 Al at 1.86 Å, 1 In at 2.17 Å and 4 O at 2.79 to 2.80 Å. One Al lies 0.36 Å from a 5-fold site of Zn, with 4 O at 1.76 to 1.89 Å and 1 N at 1.89 Å. One N lies 0.37 Å from a 4-fold site of O, with 1 O at 1.53 Å, 1 Al at 1.89 Å and 2 Ga at 1.99 to 2.00 Å. A 4-fold site of O is empty, 1.09 Å from the O, 2.33 Å from the Al and 2.60 Å from the N.", "relaxation_energy_eV": {"HSE06": 1.49, "DD-r²SCAN": 1.74, "HISS": 1.98, "r²SCAN": 1.27}, "phonon_energy_meV": {"HSE06": 38, "DD-r²SCAN": 40, "HISS": 38, "r²SCAN": 36}, "Huang_Rhys_factor": {"HSE06": 36.0, "DD-r²SCAN": 41.0, "HISS": 49.0, "r²SCAN": 32.0}}], "electron_capture": {"reaction": "Al_Zn–N_O(+3) + e⁻ → Al_Zn–N_O(+2)", "centre": "attractive", "energy_released_eV": {"HSE06": 2.76, "DD-r²SCAN": 3.23, "HISS": 3.2, "r²SCAN": 2.45}, "Marcus's_barrier_eV": {"HSE06": 0.34, "DD-r²SCAN": 0.44, "HISS": 0.29, "r²SCAN": 0.33}, "emitted_light_eV": {"HSE06": 1.26, "DD-r²SCAN": 1.49, "HISS": 1.21, "r²SCAN": 1.18}, "its_width_at_0_K_eV": {"HSE06": 0.6, "DD-r²SCAN": 0.62, "HISS": 0.61, "r²SCAN": 0.58}, "doubts_on_the_cross_section": "An attractive centre often captures much faster through its hydrogen-like states.", "direct_multiphonon_cross_section_at_300_K_cm²": {"HSE06": 7.2e-19, "DD-r²SCAN": 1.6e-19, "HISS": 4.1e-18, "r²SCAN": 1.1e-18}, "its_range_among_the_hybrids_in_decades": 1.4, "in_HSE06": {"coupling_eV_per_u½Å": 0.0085, "coupling_taken_at": "Al_Zn–N_O(+3)", "Sommerfeld_factor_at_300_K": 21.0, "coefficient_at_300_K_cm³_per_s": 1.7e-11, "cross_section_cm²": {"150 K": 2.2e-19, "450 K": 2.3e-18}, "its_activation_energy_near_300_K_eV": 0.07}}, "hole_capture": {"reaction": "Al_Zn–N_O(+2) + h⁺ → Al_Zn–N_O(+3)", "centre": "repulsive", "energy_released_eV": {"HSE06": 0.26, "DD-r²SCAN": 0.85, "HISS": 0.85, "r²SCAN": -0.66}, "barrier_on_the_curves_eV": {"DD-r²SCAN": 0.08}, "Marcus's_barrier_eV": {"HSE06": 0.23, "DD-r²SCAN": 0.08, "HISS": 0.12, "r²SCAN": 0.72}, "absorbed_light_that_frees_the_carrier_eV": {"HSE06": 1.76, "DD-r²SCAN": 2.59, "HISS": 2.83, "r²SCAN": 0.62}, "doubts_on_the_cross_section": "The coupling along the line is very weak, as it is where symmetry forbids it, so other vibrations, or a band just past the edge, may carry the capture. A point charge overstates the repulsion of so heavy or weakly screened a carrier.", "direct_multiphonon_cross_section_at_300_K_cm²": {"HSE06": "under 1e-24", "DD-r²SCAN": 6.6e-24, "HISS": 2.8e-24, "r²SCAN": "under 1e-24"}, "in_HSE06": {"coupling_eV_per_u½Å": 0.0016, "coupling_taken_at": "Al_Zn–N_O(+3)", "Sommerfeld_factor_at_300_K": 1.3e-06}}, "agreement_between_methods": {"the_level_lies": {"in the gap's lower half": "HSE06, DD-r²SCAN and HISS", "outside the gap": "r²SCAN"}, "the_lower_barrier_on_the_curves_is": {"neither, within 0.05 eV or both too high": "HSE06", "the hole's": "DD-r²SCAN and HISS", "the electron's": "r²SCAN"}, "the_electron's_capture_is": {"inverted": "HSE06, DD-r²SCAN, HISS and r²SCAN"}, "the_hole's_capture_is": {"not inverted": "HSE06, DD-r²SCAN, HISS and r²SCAN"}, "range_of_λ_among_the_hybrids_as_percent_of_its_mean": 23}, "atoms_in_HSE06": {"orbital_that_takes_the_carrier": "By Löwdin's projections at x = 0.5 and one k-point, which can make like atoms differ, it has 36% on N1 (mostly p) and 36% on O1 (mostly p), and 2% on the half of the atoms that is furthest from the defect.", "bonds_and_near_distances_that_change_most_Å_from_+3_to_+2": ["Ga2–N1 2.210 → 1.996", "O1–N1 1.353 → 1.528", "Ga1–N1 2.165 → 1.995", "O1–Al1 1.973 → 1.862", "O1–In1 2.277 → 2.175", "Ga2–O8 2.075 → 2.175"], "columns": "atom | place at x = 0, in Å from the defect's middle | move to x = 1, in Å | moments at x = 0 and 1, in μB | Bader charges likewise", "nearest_atoms": ["Al1 | 0.68 0.41 1.14 | -0.09 -0.06 -0.09 | 0.02 0.00 | 2.56 2.56", "N1 | -0.89 -0.53 0.64 | -0.12 -0.05 0.04 | 0.40 0.00 | -0.77 -1.11", "O1 | -0.26 -0.16 -0.50 | 0.04 0.03 -0.06 | 0.38 0.00 | -0.76 -1.01", "O2 | 2.13 -0.51 0.87 | -0.01 -0.01 0.05 | 0.00 0.00 | -1.50 -1.49", "O3 | 0.63 2.12 0.84 | -0.02 -0.01 0.05 | 0.00 0.00 | -1.50 -1.49", "O4 | 0.64 0.38 2.97 | -0.03 -0.02 -0.03 | 0.00 0.00 | -1.46 -1.45", "Ga1 | -1.19 -2.67 0.70 | 0.04 0.10 -0.01 | 0.04 0.00 | 1.95 1.94", "Ga2 | -2.92 0.33 0.70 | 0.12 -0.03 -0.01 | 0.04 0.00 | 1.95 1.94", "In1 | -1.31 -0.75 -2.44 | 0.02 0.02 0.08 | 0.01 0.00 | 1.98 1.99", "In2 | 2.26 -0.75 -2.37 | -0.03 0.00 0.03 | 0.00 0.00 | 1.95 1.95", "In3 | 0.48 2.38 -2.41 | -0.02 -0.03 0.04 | 0.00 0.00 | 1.95 1.95", "O5 | 2.04 1.19 -3.15 | -0.01 0.00 0.01 | 0.00 0.00 | -1.28 -1.28", "O6 | -1.12 1.21 -3.30 | 0.00 0.01 -0.03 | 0.00 0.00 | -1.31 -1.31", "O7 | 0.48 -1.55 -3.31 | 0.00 0.00 -0.02 | 0.00 0.00 | -1.31 -1.31", "O8 | -2.75 0.22 2.76 | -0.02 0.02 0.10 | 0.02 0.00 | -1.31 -1.33"]}, "curves_in_HSE06": {"columns": "x | Q in u½Å | the cell's energy in eV above its own minimum, of Al_Zn–N_O(+3) | of Al_Zn–N_O(+2). Brackets mark a point that the curve leaves out, as one charge's electrons are changing their state there or before it, and a dash one that wasn't obtained.", "points": ["-1.35 | -3.62 | 2.621 | (5.917)", "-1.02 | -2.73 | 1.418 | (4.659)", "-0.69 | -1.84 | 0.616 | 3.425", "-0.35 | -0.94 | 0.154 | 2.233", "0.00 | 0.00 | 0.000 | 1.232", "0.25 | 0.67 | 0.073 | 0.697", "0.50 | 1.34 | 0.279 | 0.312", "0.75 | 2.01 | 0.595 | 0.079", "1.00 | 2.68 | (0.884) | 0.000", "1.33 | 3.58 | (1.018) | 0.145", "1.68 | 4.50 | (1.456) | 0.608", "2.02 | 5.42 | (2.229) | 1.409", "2.38 | 6.37 | – | 2.610"]}, "host_crystal": {"primitive_cell_Å": ["6.6346 0.0248 0.0275", "-1.6479 2.8543 0.0000", "1.6985 0.9806 8.6074"], "supercell_matrix": [[-2, -3, 1], [0, 3, -1], [-1, -3, -1]], "nearest_image_Å": 13.2, "means_over_directions_in_r²SCAN": {"optical_permittivity": 4.05, "static_permittivity": 11.9, "mean_longitudinal_optical_phonon_meV": 70}, "masses_of_one_band_and_valley_in_HSE06": {"electron": {"density_of_states": 0.25, "harmonic_mean": 0.25}, "hole": {"density_of_states": 2.1, "harmonic_mean": 1.7}}}, "notes_on_the_results": {"notes_with_values_in_HSE06_unless_they_name_another_method": ["This Al_Zn–N_O(+3) lies 0.10 eV above the lowest that was found at that charge, which lies on site 1 of O's 4 kinds (2 Ga and 2 Zn at a mean 1.99 Å in the crystal). The level between the two charges' lowest states, which needs a change of site, is at 0.36 eV from the valence band's edge.", "Al_Zn–N_O(+3) is never the lowest charge (a negative U), by at least 0.26 eV: +5 and +1 are equal at 0.59 eV from the valence band's edge, though their lowest states and its own aren't all on one kind of site.", "Al_Zn–N_O(+2) is never the lowest charge (a negative U), by at least 0.03 eV: +5 and +1 are equal at 0.59 eV from the valence band's edge, though their lowest states and its own aren't all on one kind of site.", "In the search for starts this pair at +3 lay above its separated parts at every Fermi level, so there it isn't bound, and would last only while they can't move.", "In r²SCAN the level lies outside the gap, so one of the two charges would give up its carrier to a band."]}, "run_times": ["HSE06 relaxation and search for lower electronic states in our DFT code, 4 runs (168 atoms): 24 to 50 s each on one H100.", "HSE06 in our DFT code: both charges' relaxations, the points of both curves, and the searches for lower electronic states (168 atoms): 248 s on one H100.", "HSE06 relaxation of the perfect supercell, and band edges in the primitive cell, in our DFT code (168 atoms): 20 s on one H200.", "HSE06 electron–phonon couplings with the band edges in our DFT code (168 atoms): 118 s on one H100.", "DD-r²SCAN in our DFT code: both charges' relaxations, the points of both curves, and the searches for lower electronic states (168 atoms): 323 s on one H100.", "DD-r²SCAN relaxation of the perfect supercell, and band edges in the primitive cell, in our DFT code (168 atoms): 27 s on one H200.", "HISS in our DFT code: both charges' relaxations, the points of both curves, and the searches for lower electronic states (168 atoms): 305 s on one H100.", "HISS relaxation of the perfect supercell, and band edges in the primitive cell, in our DFT code (168 atoms): 41 s on one H200.", "r²SCAN in our DFT code: both charges' relaxations, the points of both curves, and the searches for lower electronic states (168 atoms): 1,625 s on 32 vCPUs (Intel Xeon Platinum 8488C).", "r²SCAN relaxation of the perfect supercell, and band edges in the primitive cell, in our DFT code (168 atoms): 18 s on 32 vCPUs (AMD EPYC)."]}